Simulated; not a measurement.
{"formula": "La3AmZr4O14", "space_group": "R-3m", "property": "magnetic ground state among collinear orders", "method": {"name": "r²SCAN", "program": "dft", "known_error": "On compounds of Ce, Yb and the actinides in our tests, it told rightly whether a magnet has a net moment or is an antiferromagnet in 29 of 41, and gave moments to 30 of 43 that have no magnetic order."}, "notes": ["The moments are spins alone, and a site's is that within a sphere whose radius is about 0.4 of its atom's shortest bond.", "The values with spin–orbit coupling rest on a further run, with no atom moved and the spins started along c. All the others leave it out.", "Nearly all the compounds of Am from which the hull is built are copies of like elements' compounds, so a missing competing phase is likelier than usual.", "A partly filled 5f shell has several states in r²SCAN, and a calculation can end in one that is up to 0.1 eV per atom above the lowest, with another gap and another ranking of the magnetic orders. In our tests against measurement, r²SCAN bound trivalent americium too weakly, by about 0.8 eV for each Am atom, and tetravalent by 0.4. So it can make americium divalent where it really isn't.", "The moments on americium are the spins alone, without the orbital moment. In trivalent americium, the usual kind, the orbital moment cancels the spin, so americium may really have no moment.", "r²SCAN puts the filled 5f levels of americium too high and the empty ones too low, so the real gap may be much wider than r²SCAN's, as it was by 1.5 to 2 eV in our tests of three dioxides.", "With spin–orbit coupling a gap in r²SCAN is usually too narrow, so it needn't be nearer the real one than the gap without."], "caution": "Some of these results are doubtful; see the notes after them.", "values": {"magnetic_order": "ferromagnetic", "kind_of_order_is_decided_in_this_method": false, "net_moment_μB_per_formula_unit": 6.0, "magnetisation_T": 0.22, "site_moments_μB": {"Am": 5.38}, "with_spin_orbit": {"sizes_of_spin_moments_μB": {"Am": 5.2}, "net_spin_moment_μB_per_formula_unit": 5.84}, "without_it_on_the_same_k_points": {"sizes_of_spin_moments_μB": {"Am": 5.38}, "net_spin_moment_μB_per_formula_unit": 6.0}, "list_of_orders": [{"order": "parallel spins", "energy_meV_per_magnetic_atom": 0}, {"order": "spins opposed in half of the Am–Am pairs at 7.62 Å", "energy_meV_per_magnetic_atom": 0.1}, {"order": "spins opposed in 2/3 of the Am–Am pairs at 7.62 Å", "energy_meV_per_magnetic_atom": 0.3}]}, "structure": {"cell": {"a": 7.62, "c": 18.666}, "sites": [["La", "9d", 0.5, 0, 0.5], ["Am", "3a", 0, 0, 0], ["Zr", "3b", 0, 0, 0.5], ["Zr", "9e", 0.5, 0, 0], ["O", "6c", 0, 0, 0.1222], ["O", "18h", 0.1381, 0.8619, 0.444], ["O", "18h", 0.1389, 0.8611, 0.694]], "relaxed_in": "r²SCAN", "starting_structure": "a guess, made by putting other elements into another crystal's structure, with its cell estimated from like compounds, by learned potentials and a fit to DFT's volumes"}, "ground_state": {"method": "r²SCAN", "program": "dft", "energy_above_hull_meV_per_atom": 1}, "notes_on_the_results": {"notes": ["By their coarse meshes of k-points, the list's energies can be several meV off.", "The magnetic order is undecided, since the lowest states are too close to rank with confidence. One of them has opposed spins and no net moment, and the values are for another. The spins lie 7.6 Å or more apart and hardly couple, so they would be paramagnetic at all but the lowest temperatures.", "This is the lowest state found from four collinear starts. The list's distances and energies, per Am, are from rougher runs with fewer k-points, on the structure relaxed from parallel spins. With the full k-points, and relaxed only where that promised a gain, the best other state lies 0.2 meV per Am higher."]}}